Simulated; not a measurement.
{"formula": "Pb3SnTe4", "space_group": "Pm-3m", "property": "electric field gradients and quadrupole couplings", "method": {"name": "r²SCAN+rVV10", "program": "dft", "known_error": "In our tests on 74 crystals, 83 quadrupole couplings of various elements lay typically 10% from the measured ones, and within 25% four times in five, though small ones can be far off."}, "notes": ["The gradients are for atoms at rest. Vzz is the tensor's principal value of largest size. A site's number counts its element's sites in the structure's order.", "Spin–orbit coupling is left out, which can move the gradients at and beside Pb, Sn and Te. In our tests it moved some heavy elements' by next to nothing, and Bi's in Bi₂Se₃ by over half.", "We haven't compared a gradient at Pb with measurement, so the known error doesn't cover it.", "The remaining notes are on the crystal's structure and ground state.", "Without spin–orbit coupling, the gap in r²SCAN+rVV10 of a compound of Pb, Bi or Po can be far wider than the real one, as it is in PbTe and Bi₂Te₃.", "With spin–orbit coupling a gap in r²SCAN+rVV10 is usually too narrow, so it needn't be nearer the real one than the gap without."], "structure": {"cell": {"a": 6.454}, "sites": [["Pb", "3c", 0, 0.5, 0.5], ["Sn", "1a", 0, 0, 0], ["Te", "1b", 0.5, 0.5, 0.5], ["Te", "3d", 0.5, 0, 0]], "relaxed_in": "r²SCAN+rVV10", "starting_structure": "an ordered model of a disordered alloy, made by putting other elements into a structure from the Materials Project or the Crystallography Open Database and relaxing it with the learned potential PET-OMat"}, "values": {"sites": {"Pb": {"Vzz_1e21_V_per_m2": 0.23, "asymmetry": 0.0, "Vzz_axis": "along ⟨100⟩ (towards a neighbouring Te)"}, "Sn": {"Vzz_1e21_V_per_m2": 0.0}, "Te1": {"Vzz_1e21_V_per_m2": 0.0}, "Te2": {"Vzz_1e21_V_per_m2": 5.66, "asymmetry": 0.0}}}, "ground_state": {"method": "r²SCAN+rVV10", "program": "dft", "energy_above_hull_meV_per_atom": 5, "magnetic_order": "none"}, "notes_on_the_results": {"notes": ["Among the atoms of Pb, Vzz lies along 3 different directions.", "By Löwdin's projections, Pb's p orbital along the axis of Vzz holds 0.60 electrons, and the two across it 0.60 each on average. These counts move charge from anions to cations, so they compare only between sites with like neighbours, and to about 0.03 electron. In our tests an imbalance of under 0.2 electron followed the gradient poorly."]}, "run_times": {"this_property": ["r²SCAN+rVV10 single point with electric field gradients (8 atoms, 128 k-points): 12 s on 4 vCPUs (AMD EPYC).", "r²SCAN+rVV10 single point (8 atoms, 128 k-points): 13 s on 4 vCPUs (AMD EPYC).", "Together these used 1.7 vCPU-minutes."]}}